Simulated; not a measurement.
{"formula": "NaSrP", "space_group": "P-62m", "property": "lattice thermal conductivity", "of": {"temperature_K": 600}, "method": {"name": "the phonons' Boltzmann equation with three-phonon, four-phonon and isotope scattering, and wave-like tunnelling between branches, on forces from r²SCAN+rVV10", "program": "The DFT code, phono3py 4.13 and FourPhonon 1.3, with our own scripts for the force constants", "known_error": "In our test of r²SCAN near 300 K on 7 crystals with such strongly damped phonons, it was typically a factor of 1.4 from the measured value, and mostly too low."}, "notes": ["The crystal is taken as perfectly ordered, and any mixing of its elements on one kind of site, as in a solid solution, would usually lower the conductivity, and greatly if their masses differ widely.", "The conductivity is a mean over directions, for the perfect lattice as it is at 0 K, whether or not that survives to this temperature.", "The force constants were fitted to the forces in 100 randomly displaced supercells, with Born charges found by perturbation theory with r²SCAN.", "The strongest bonds set the cubic forces' share, which says little of a loosely held atom.", "The carriers' medians are weighted by the heat that each mode carries, and that of the free path needn't be the product of the other two. These medians follow whichever modes still carry the heat, so more scattering can raise them.", "Branches are counted from the lowest at each wavevector.", "The phonons' mesh has 1,053 wavevectors, and a listed mode's share of the heat is that of all its equivalent wavevectors together. The modes nearest Γ also stand for the longer waves that the mesh misses, so their shares, and those of the lowest frequencies, depend on the mesh.", "Tunnelling between branches is in the conductivity, and is left out of the shares of the heat and of the medians.", "Wavevectors q are in the reciprocal axes of the conventional cell.", "The remaining notes are on the crystal's structure and ground state.", "The gap in r²SCAN+rVV10 is typically 20 to 30% too narrow, by our tests."], "caution": "Some of these results are doubtful; see the notes after them.", "structure": {"cell": {"a": 7.631, "c": 4.47}, "sites": [["Na", "3f", 0.2417, 0, 0], ["Sr", "3g", 0.5848, 0, 0.5], ["P", "1b", 0, 0, 0.5], ["P", "2c", "1/3", "2/3", 0]], "relaxed_in": "r²SCAN+rVV10", "starting_structure": "a calculated one from the Materials Project"}, "values": {"conductivity_W_per_m_K": 1.7, "conductivity_by_axis_W_per_m_K": {"a": 1.6, "b": 1.6, "c": 1.9}, "isotopically_pure_conductivity_W_per_m_K": 1.7, "conductivity_in_100_nm_grains_W_per_m_K": 1.4, "conductivity_by_axis_within_one_100_nm_grain_W_per_m_K": {"a": 1.3, "b": 1.3, "c": 1.6}, "frequency_below_which_heat_is_carried_in_100_nm_grains_cm-1": {"50%": 61, "90%": 170}, "percent_of_heat_by_the_lowest_three_branches_in_100_nm_grains": 68, "lattice_thermal_diffusivity_mm2_per_s": 1.0, "isochoric_heat_capacity_MJ_per_m3_K": 1.63, "heat_carriers": {"median_free_path_nm": 15, "median_speed_km_per_s": 2.8, "median_lifetime_ps": 4.5, "percent_of_heat_capacity_that_carries_half_the_heat": 0.85}, "frequency_below_which_heat_is_carried_cm-1": {"50%": 54, "90%": 159}, "percent_of_heat_by_frequency_cm-1": {"0 to 20": 8, "20 to 40": 27, "40 to 60": 24, "60 to 80": 15, "80 to 100": 6, "100 to 120": 4, "120 to 140": 2, "140 to 160": 6, "160 to 180": 4, "180 to 200": 2, "over 200": 4}, "percent_of_heat_by_branch": {"1": 26, "2": 20, "3": 28, "4": 1, "5": 1, "6": 1, "7 to 27": 23}, "modes_that_carry_the_most_heat": [{"branch": 3, "at": "q = (1/9, 0, 0)", "equivalent_wavevectors": 6, "frequency_cm-1": 28, "speed_km_per_s": 4.9, "lifetime_ps": 22, "percent_of_heat": 6.6}, {"branch": 1, "at": "q = (1/9, 0, 1/13)", "equivalent_wavevectors": 12, "frequency_cm-1": 25, "speed_km_per_s": 3.0, "lifetime_ps": 24, "percent_of_heat": 5.0}, {"branch": 3, "at": "q = (1/9, 0, 1/13)", "equivalent_wavevectors": 12, "frequency_cm-1": 42, "speed_km_per_s": 5.1, "lifetime_ps": 7.9, "percent_of_heat": 4.8}, {"branch": 3, "at": "q = (0, 0, 1/13)", "equivalent_wavevectors": 2, "frequency_cm-1": 31, "speed_km_per_s": 5.3, "lifetime_ps": 27, "percent_of_heat": 3.8}, {"branch": 1, "at": "q = (1/9, 0, 0)", "equivalent_wavevectors": 6, "frequency_cm-1": 17, "speed_km_per_s": 3.0, "lifetime_ps": 28, "percent_of_heat": 3.2}, {"branch": 2, "at": "q = (1/9, 0, 0)", "equivalent_wavevectors": 6, "frequency_cm-1": 19, "speed_km_per_s": 3.3, "lifetime_ps": 19, "percent_of_heat": 2.6}, {"branch": 2, "at": "q = (1/9, 0, 1/13)", "equivalent_wavevectors": 12, "frequency_cm-1": 25, "speed_km_per_s": 3.1, "lifetime_ps": 11, "percent_of_heat": 2.4}, {"branch": 3, "at": "q = (1/9, 1/9, 0)", "equivalent_wavevectors": 6, "frequency_cm-1": 48, "speed_km_per_s": 4.7, "lifetime_ps": 8.5, "percent_of_heat": 1.9}], "heat_capacity_weighted_anharmonic_linewidth_percent_of_frequency": 4.3, "cubic_forces_at_classical_thermal_displacements_percent_of_harmonic": 25, "four_phonon_percent_of_heat_carrying_phonons_scattering": 9, "tunnelling_percent_of_conductivity": 15}, "ground_state": {"method": "r²SCAN+rVV10", "program": "dft", "energy_above_hull_meV_per_atom": 0, "magnetic_order": "none"}, "notes_on_the_results": {"notes": ["The conductivity would be 10% higher without four-phonon scattering, and unchanged in the relaxation-time approximation.", "Our own correction for the longest sound waves, which phono3py's mesh samples poorly, gives 11% of the conductivity.", "The grains' walls are taken to scatter every phonon. The conductivity in grains includes 0.25 W/(m K) of tunnelling, which was calculated again with the walls' scattering added to the modes' widths. The values by axis within one grain include tunnelling.", "Tunnelling isn't calculated again for the mean values without four-phonon scattering and with one isotope of each element, but is held at 0.25 W/(m K).", "By the fitted force constants, the lowest optical mode at Γ is 93 cm⁻¹, moving the atoms mostly along c, with 100% of its kinetic energy on Sr; and the lowest mode of the waves that double the cell, at M, is 62 cm⁻¹, moving the atoms mostly perpendicular to c, with 83% of its kinetic energy on Sr and 11% on P. A mode can be low because its atoms are heavy, so these shares needn't show which atom is held most loosely.", "At 600 K its phonons are strongly damped. Heat then also shifts their frequencies, which is left out, and can change the value by a third or more.", "A separate calculation of its harmonic spectrum, by frozen waves, found no imaginary mode at its own wavevectors."]}, "run_times": {"this_property": ["Drawing of randomly displaced supercells: 2 s on 4 vCPUs (AMD EPYC).", "r²SCAN+rVV10 single point, 100 runs: from 7 s (27 atoms, 12 k-points) to 18 s (45 atoms, 12 k-points) on 16 vCPUs (AMD EPYC), summing to 17 min.", "r²SCAN+rVV10 single point, 4 runs (27 atoms, 2×2×2 k-mesh): 14 s each on 4 vCPUs (AMD EPYC), summing to 56 s.", "r²SCAN DFPT permittivity and Born charges with their ground state (9 atoms, 96 k-points, 225-point k-mesh for the density and further k-points of its own for the field's response): 23 s on 16 vCPUs (AMD EPYC).", "phono3py and FourPhonon, phonon Boltzmann transport with three-phonon scattering and randomly sampled four-phonon processes, after a fit of force constants to given forces (9 atoms, 1,053 three-phonon q-points): 4.3 min on 16 vCPUs (AMD EPYC).", "Together these used 6.0 vCPU-hours."]}}